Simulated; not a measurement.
{"series": "Defects on Si's site in 4H-SiC, at a charge of −2, as scatterers of heat", "what_changes": "the guest", "about": "These values are gathered from the members' own records, and the series may have further members that aren't given here. A pair of members is compared in the methods that have both. The methods disagree on it if two put it in opposite orders, each by more than any stated margin, and it's otherwise too close to tell if one is within that margin. Signs are counted likewise. A percentage is null where the mean size is within the margin. Agreement between methods doesn't show that they're right.", "quantities": [{"quantity": "the thermal resistivity that 1e20 defects per cm³ add at 300 K, in m K/kW", "methods_and_checks": ["Each value is from VASP's force constants in that method, our T-matrix for one defect, and phono3py's Boltzmann equation, with our own sum over the three lowest branches. HSE06 and PBEsol take part of their force constants from r²SCAN, so the three aren't independent. Scattering by free carriers is left out, and for dopants that give them the measured added resistivity is typically four times r²SCAN's. For other impurities r²SCAN's is typically off by a factor of 1.6, either way. Both missed our pass mark of 1.5. Defects nearly always lower the conductivity, so the tally of signs says little here."], "members": [{"member": "Be", "note": "It's at 2b (0.3333, 0.6667, 0.25).", "r²SCAN": 0.662, "HSE06": 0.655, "PBEsol": 0.691}, {"member": "Mg", "note": "It's at 2a (0, 0, 0).", "r²SCAN": 1.11, "HSE06": 1.09, "PBEsol": 1.16}, {"member": "Ca", "note": "It's at 2a (0, 0, 0).", "r²SCAN": 3.35, "HSE06": 3.33, "PBEsol": 3.64}, {"member": "Mn", "note": "It's at 2a (0, 0, 0).", "r²SCAN": 2.66, "HSE06": 2.63, "PBEsol": 2.87}, {"member": "Co", "note": "It's at 2b (0.3333, 0.6667, 0.25).", "r²SCAN": 2.59, "HSE06": 2.53, "PBEsol": 2.84}, {"member": "Ni", "note": "It's at 2b (0.3333, 0.6667, 0.25).", "r²SCAN": 3.75, "HSE06": 3.77}, {"member": "Cu", "note": "It's rough in every method, for a reason that its own record gives. It's at 2b (0.3333, 0.6667, 0.25).", "r²SCAN": 4.4, "HSE06": 4.46, "PBEsol": 5.13}, {"member": "Zn", "note": "It's at 2b (0.3333, 0.6667, 0.25).", "r²SCAN": 2.79, "HSE06": 2.76, "PBEsol": 3.03}, {"member": "Sr", "note": "It's at 2a (0, 0, 0).", "r²SCAN": 5.11, "HSE06": 5.06, "PBEsol": 5.41}, {"member": "Cd", "note": "It's at 2b (0.3333, 0.6667, 0.25).", "r²SCAN": 4.18, "HSE06": 4.12, "PBEsol": 4.48}, {"member": "Ba", "note": "It's at 2a (0, 0, 0).", "r²SCAN": 6.28, "HSE06": 6.18, "PBEsol": 6.57}], "agreement": {"all methods": {"on_each_member's_sign": {"agree": 11, "disagree": 0}, "on_each_pair's_order": {"agree": 55, "disagree": 0}}, "HSE06 against r²SCAN": {"on_each_member's_sign": {"agree": 11, "disagree": 0}, "on_each_pair's_order": {"agree": 55, "disagree": 0}, "mean_difference": -0.027, "mean_absolute_difference_as_percent_of_the_mean_size": 1.2, "mean_absolute_difference_in_changes_between_members_as_percent_of_their_mean_size": 2.5}, "PBEsol against r²SCAN": {"on_each_member's_sign": {"agree": 10, "disagree": 0}, "on_each_pair's_order": {"agree": 45, "disagree": 0}, "mean_difference": 0.269, "mean_absolute_difference_as_percent_of_the_mean_size": 8.1, "mean_absolute_difference_in_changes_between_members_as_percent_of_their_mean_size": 9.4}}}, {"quantity": "the fall in the conductivity, as a mean over directions, at 300 K with 1e20 defects per cm³, in per cent", "methods_and_checks": ["Each value is from VASP's force constants in that method, our T-matrix for one defect, and phono3py's Boltzmann equation, with our own sum over the three lowest branches. HSE06 and PBEsol take part of their force constants from r²SCAN, so the three aren't independent. Scattering by free carriers is left out, and for dopants that give them the measured added resistivity is typically four times r²SCAN's. For other impurities r²SCAN's is typically off by a factor of 1.6, either way. Both missed our pass mark of 1.5. Defects nearly always lower the conductivity, so the tally of signs says little here."], "members": [{"member": "Be", "note": "It's at 2b (0.3333, 0.6667, 0.25).", "r²SCAN": 21.4, "HSE06": 22.9, "PBEsol": 22.3}, {"member": "Mg", "note": "It's at 2a (0, 0, 0).", "r²SCAN": 31.4, "HSE06": 33.2, "PBEsol": 32.5}, {"member": "Ca", "note": "It's at 2a (0, 0, 0).", "r²SCAN": 58.0, "HSE06": 60.1, "PBEsol": 60.1}, {"member": "Mn", "note": "It's at 2a (0, 0, 0).", "r²SCAN": 52.3, "HSE06": 54.4, "PBEsol": 54.4}, {"member": "Co", "note": "It's at 2b (0.3333, 0.6667, 0.25).", "r²SCAN": 51.6, "HSE06": 53.4, "PBEsol": 54.0}, {"member": "Ni", "note": "It's at 2b (0.3333, 0.6667, 0.25).", "r²SCAN": 60.7, "HSE06": 63.1}, {"member": "Cu", "note": "It's rough in every method, for a reason that its own record gives. It's at 2b (0.3333, 0.6667, 0.25).", "r²SCAN": 64.5, "HSE06": 66.9, "PBEsol": 68.0}, {"member": "Zn", "note": "It's at 2b (0.3333, 0.6667, 0.25).", "r²SCAN": 53.5, "HSE06": 55.6, "PBEsol": 55.7}, {"member": "Sr", "note": "It's at 2a (0, 0, 0).", "r²SCAN": 67.8, "HSE06": 69.6, "PBEsol": 69.2}, {"member": "Cd", "note": "It's at 2b (0.3333, 0.6667, 0.25).", "r²SCAN": 63.3, "HSE06": 65.1, "PBEsol": 65.0}, {"member": "Ba", "note": "It's at 2a (0, 0, 0).", "r²SCAN": 72.1, "HSE06": 73.7, "PBEsol": 73.2}], "agreement": {"margin": 1.0, "all methods": {"on_each_member's_sign": {"agree": 11, "disagree": 0}, "on_each_pair's_order": {"agree": 54, "disagree": 0, "too_close_to_tell": 1}}, "HSE06 against r²SCAN": {"on_each_member's_sign": {"agree": 11, "disagree": 0}, "on_each_pair's_order": {"agree": 54, "disagree": 0, "too_close_to_tell": 1}, "mean_difference": 1.95, "mean_absolute_difference_as_percent_of_the_mean_size": 3.6, "mean_absolute_difference_in_changes_between_members_as_percent_of_their_mean_size": 2.0}, "PBEsol against r²SCAN": {"on_each_member's_sign": {"agree": 10, "disagree": 0}, "on_each_pair's_order": {"agree": 44, "disagree": 0, "too_close_to_tell": 1}, "mean_difference": 1.85, "mean_absolute_difference_as_percent_of_the_mean_size": 3.5, "mean_absolute_difference_in_changes_between_members_as_percent_of_their_mean_size": 5.0}}}, {"quantity": "the guest's mean stiffness against being moved alone, as a change in per cent from that of the atom that it replaces", "methods_and_checks": ["Each value is from VASP's force constants in that method, our T-matrix for one defect, and phono3py's Boltzmann equation, with our own sum over the three lowest branches. HSE06 and PBEsol take part of their force constants from r²SCAN, so the three aren't independent. Scattering by free carriers is left out, and for dopants that give them the measured added resistivity is typically four times r²SCAN's. For other impurities r²SCAN's is typically off by a factor of 1.6, either way. Both missed our pass mark of 1.5."], "members": [{"member": "Be", "note": "It's at 2b (0.3333, 0.6667, 0.25).", "r²SCAN": -60.0, "HSE06": -59.0, "PBEsol": -58.0}, {"member": "Mg", "note": "It's at 2a (0, 0, 0).", "r²SCAN": -45.0, "HSE06": -46.0, "PBEsol": -45.0}, {"member": "Ca", "note": "It's at 2a (0, 0, 0).", "r²SCAN": -36.0, "HSE06": -38.0, "PBEsol": -38.0}, {"member": "Mn", "note": "It's at 2a (0, 0, 0).", "r²SCAN": -43.0, "HSE06": -44.0, "PBEsol": -42.0}, {"member": "Co", "note": "It's at 2b (0.3333, 0.6667, 0.25).", "r²SCAN": -44.0, "HSE06": -42.0, "PBEsol": -44.0}, {"member": "Ni", "note": "It's at 2b (0.3333, 0.6667, 0.25).", "r²SCAN": -51.0, "HSE06": -49.0}, {"member": "Cu", "note": "It's rough in every method, for a reason that its own record gives. It's at 2b (0.3333, 0.6667, 0.25).", "r²SCAN": -60.0, "HSE06": -58.0, "PBEsol": -60.0}, {"member": "Zn", "note": "It's at 2b (0.3333, 0.6667, 0.25).", "r²SCAN": -49.0, "HSE06": -50.0, "PBEsol": -49.0}, {"member": "Sr", "note": "It's at 2a (0, 0, 0).", "r²SCAN": -32.0, "HSE06": -33.0, "PBEsol": -33.0}, {"member": "Cd", "note": "It's at 2b (0.3333, 0.6667, 0.25).", "r²SCAN": -39.0, "HSE06": -38.0, "PBEsol": -38.0}, {"member": "Ba", "note": "It's at 2a (0, 0, 0).", "r²SCAN": -30.0, "HSE06": -32.0, "PBEsol": -32.0}], "agreement": {"margin": 2.0, "all methods": {"on_each_member's_sign": {"agree": 11, "disagree": 0}, "on_each_pair's_order": {"agree": 48, "disagree": 0, "too_close_to_tell": 7}}, "HSE06 against r²SCAN": {"on_each_member's_sign": {"agree": 11, "disagree": 0}, "on_each_pair's_order": {"agree": 48, "disagree": 0, "too_close_to_tell": 7}, "mean_difference": 0.0, "mean_absolute_difference_as_percent_of_the_mean_size": 3.3, "mean_absolute_difference_in_changes_between_members_as_percent_of_their_mean_size": 15.5}, "PBEsol against r²SCAN": {"on_each_member's_sign": {"agree": 10, "disagree": 0}, "on_each_pair's_order": {"agree": 39, "disagree": 0, "too_close_to_tell": 6}, "mean_difference": -0.1, "mean_absolute_difference_as_percent_of_the_mean_size": 2.1, "mean_absolute_difference_in_changes_between_members_as_percent_of_their_mean_size": 12.2}}}]}